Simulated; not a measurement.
{"formula": "Ba3Pd2Sb3", "space_group": "Cmcm", "property": "optical response and colour of a metal", "method": {"name": "r²SCAN+rVV10", "program": "dft", "known_error": "In our tests on 21 metals, its reflectance near 633 nm missed the measured one by 4 percentage points in the median, but by 19 to 28 in copper, TiN and AuAl₂, and in an earlier test by 38 in VN."}, "notes": ["The spectrum is that of independent particles, without local fields or spin–orbit coupling. The free electrons' damping isn't calculated, but taken as 0.1 eV. The transitions between bands are smeared by 0.1 eV, and their lifetimes, which would smooth peaks and dips, are left out.", "A reflectance is a flat surface's at normal incidence, and the colour is that of its mirror reflection in daylight. They and ε are means over polarisations. The film is free-standing and has that mean ε, and the sunlight is AM1.5G. The sphere is far smaller than the wavelength, and a value for a range is a mean over photon energy.", "The lowest plasmon is taken as the first energy at which ε₁ rises through zero with an ε₂ under 2, or under 5 if that zero is sharp. The strongest peak of energy loss can lie far higher. Over 8 eV ε₁ often grazes zero, so the plasmon can be many eV wide, and another zero could have counted. Its energy hasn't been tested against measurement."], "values": {"unscreened_plasma_energy_of_free_electrons_eV": 1.99, "least_unscreened_plasma_energy_over_polarisations_eV": 0.45, "polarisation_of_plasmon_and_onset": "along a", "lowest_plasmon_eV": 11.3, "interband_onset_eV": null, "reflectance_percent": {"450 nm": 35, "550 nm": 40, "633 nm": 40, "650 nm": 41}, "permittivity_at_633_nm": {"ε1": 7.1, "ε2": 12}, "interband_ε2": {"0.5 eV": 12, "0.75 eV": 5.6, "1 eV": 5.5, "1.25 eV": 9.3, "1.5 eV": 12, "2 eV": 12, "3 eV": 8.4, "5 eV": 6.7}, "colour_CIELAB": {"L*": 70, "a*": -2, "b*": 5, "C*": 6}, "sunlight_absorbed_by_an_opaque_piece_percent": 60, "daylight_through_a_10_nm_film_percent": 35, "width_of_hyperbolic_range_eV": 0.51, "absorption_of_a_small_sphere_in_water_um2_per_um3": {"400 to 700 nm": 17, "700 to 1350 nm": 5.2}, "mean_interband_ε2_from_800_to_2500_nm": 8.1}, "structure": {"cell": {"a": 4.579, "b": 12.463, "c": 17.661}, "sites": [["Ba", "4c", 0, 0.062, 0.25], ["Ba", "8f", 0, 0.3551, 0.0942], ["Pd", "8f", 0, 0.3545, 0.6248], ["Sb", "4c", 0, 0.7735, 0.25], ["Sb", "8f", 0, 0.0826, 0.0567]], "relaxed_in": "r²SCAN+rVV10", "starting_structure": "a calculated one from the Alexandria database"}, "ground_state": {"method": "r²SCAN+rVV10", "program": "dft", "energy_above_hull_meV_per_atom": 20, "magnetic_order": "none"}, "notes_on_the_results": {"notes": ["The free electrons' plasma energy is 1.99 eV (3.1 along a, 0.4 along b and 1.4 along c). The plasmon is given for light polarised along a, where the crystal conducts best. That polarisation's ε₁ first rises through zero at 0.98 eV, but with an ε₂ of 4.5 that is too damped to count as a plasmon. With such a loss a zero counts only if its width is under a fifth of its energy, and this one's width is 0.26 eV, which depends on the assumed damping. The lowest zero that is sharp, or has little loss, is the plasmon at 11.30 eV.", "Up to 8 eV, the mean ε₂ of the transitions between bands has a local peak of 13 at 1.8 eV. For light polarised along a, the ε₂ of the transitions between bands is already over 1 at 0.3 eV, the lowest energy that is looked at, so no onset is given. A clear window, in which it stays under 1 just above the plasmon, is looked for only where the plasmon lies under 5 eV.", "The absorption of a small sphere of it in water has no strong, clear peak between 0.5 and 5 eV, but rises to 61 μm² per μm³ by 5 eV. The sphere's plasmon needs ε₁ near −3.5 and a small ε₂.", "From 0.3 eV, the lowest energy that is looked at, to 0.81 eV the crystal is hyperbolic: ε₁ is negative for one polarisation and positive for another, and in both larger in size than ε₂. The loss matters least at 0.60 eV, where ε is −23 + 13i along a, 18 + 2.9i along b and 3.3 + 11i along c. Its upper end is set by the negative ε₁, and just beyond it ε is −6.1 + 6.2i along a."]}, "run_times": {"this_property": ["r²SCAN+rVV10 single point with independent-particle optics (16 atoms, 120 k-points, 60-point k-mesh for the optics, 297 bands, k·p interpolation between the k-points): 6.4 min on 16 vCPUs (Intel Xeon)."]}}